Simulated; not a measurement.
{"formula": "RhIr2InB", "space_group": "P4/mmm", "property": "optical response and colour of a metal", "method": {"name": "r²SCAN", "program": "dft", "known_error": "In our tests on 21 metals, its reflectance near 633 nm missed the measured one by 4 percentage points in the median, but by 19 to 28 in copper, TiN and AuAl₂, and in an earlier test by 38 in VN."}, "notes": ["The spectrum is that of independent particles, without local fields or spin–orbit coupling. The free electrons' damping isn't calculated, but taken as 0.1 eV. The transitions between bands are smeared by 0.1 eV, and their lifetimes, which would smooth peaks and dips, are left out.", "A reflectance is a flat surface's at normal incidence, and the colour is that of its mirror reflection in daylight. They and ε are means over polarisations. The film is free-standing and has that mean ε, and the sunlight is AM1.5G. The sphere is far smaller than the wavelength, and a value for a range is a mean over photon energy.", "The lowest plasmon is taken as the first energy at which ε₁ rises through zero with an ε₂ under 2, or under 5 if that zero is sharp. The strongest peak of energy loss can lie far higher. Over 8 eV ε₁ often grazes zero, so the plasmon can be many eV wide, and another zero could have counted. Its energy hasn't been tested against measurement."], "structure": {"cell": {"a": 4.124, "c": 4.139}, "sites": [["Rh", "1a", 0, 0, 0], ["Ir", "2e", 0, 0.5, 0.5], ["In", "1c", 0.5, 0.5, 0], ["B", "1b", 0, 0, 0.5]], "relaxed_in": "r²SCAN", "starting_structure": "a calculated one from the Alexandria database"}, "values": {"unscreened_plasma_energy_of_free_electrons_eV": 3.68, "least_unscreened_plasma_energy_over_polarisations_eV": 3.57, "polarisation_of_plasmon_and_onset": "none, as they are those of the mean ε", "lowest_plasmon_eV": 18.7, "interband_onset_eV": null, "reflectance_percent": {"450 nm": 51, "550 nm": 57, "633 nm": 57, "650 nm": 57}, "permittivity_at_633_nm": {"ε1": 8.2, "ε2": 30}, "interband_ε2": {"0.5 eV": 17, "0.75 eV": 14, "1 eV": 23, "1.25 eV": 22, "1.5 eV": 21, "2 eV": 30, "3 eV": 14, "5 eV": 9.3}, "colour_CIELAB": {"L*": 80, "a*": -2, "b*": 5, "C*": 5}, "sunlight_absorbed_by_an_opaque_piece_percent": 47, "daylight_through_a_10_nm_film_percent": 17, "width_of_hyperbolic_range_eV": 0.0, "absorption_of_a_small_sphere_in_water_um2_per_um3": {"400 to 700 nm": 13, "700 to 1350 nm": 3.6}, "mean_interband_ε2_from_800_to_2500_nm": 19}, "ground_state": {"method": "r²SCAN", "program": "dft", "energy_above_hull_meV_per_atom": 78, "magnetic_order": "none"}, "notes_on_the_results": {"notes": ["The free electrons' plasma energy is 3.68 eV (3.7 across c and 3.6 along c). The mean ε₁ first rises through zero at 0.66 eV, but with an ε₂ of 19 that is too damped to count as a plasmon. The lowest zero that is sharp, or has little loss, is the plasmon at 18.70 eV.", "Up to 8 eV, the mean ε₂ of the transitions between bands has local peaks of 20 at 0.4 eV, 30 at 1.9 eV and 11 at 6.3 eV. It is already over 1 at 0.3 eV, the lowest energy that is looked at, so no onset is given. A clear window, in which it stays under 1 just above the plasmon, is looked for only where the plasmon lies under 5 eV.", "At 633 nm, by axis, ε is 13 + 29i across c and −0.85 + 33i along c. Depending on the polarisation, it reflects 55% across c and 62% along c, a contrast of 7 points.", "The absorption of a small sphere of it in water has no strong, clear peak between 0.5 and 5 eV, but rises to 46 μm² per μm³ by 5 eV. The sphere's plasmon needs ε₁ near −3.5 and a small ε₂.", "From 2.82 eV to 3.39 eV, ε₁ is negative for one polarisation and positive for another, and that is the widest of several such stretches. But to count as hyperbolic it has to be larger in size than ε₂ in both, and no such range is 0.05 eV wide. Within that stretch it comes nearest at 3.15 eV, where ε is −2.1 + 13i across c and 2.1 + 13i along c."]}, "run_times": {"this_property": ["r²SCAN single point with independent-particle optics (5 atoms, 864 k-points, 72 bands, k·p interpolation between the k-points): 65 s on 4 vCPUs (Intel Xeon)."]}}